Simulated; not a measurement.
{"formula": "PbZnP2O7", "space_group": "P2_1/c", "property": "dielectric response", "method": {"name": "r²SCAN perturbation theory, at 0 K", "program": "dft", "known_error": "In our tests of r²SCAN on salts of Pb or Bi, without spin–orbit coupling, the static permittivity was typically 17% from the measured one and up to 68% (12 crystals), and no electronic permittivity under 10 was compared with a measurement."}, "notes": ["The indices and the reflectance, at normal incidence, hold well below the gap and above the vibrations, and the polarisability is by Clausius and Mossotti's relation. A single permittivity is a mean over directions, and the single index and the reflectance follow from the mean electronic permittivity. The principal indices are listed lowest first, and the birefringence is their spread.", "Tensors have x along a and y in the plane of a and b, and a Born tensor is that of the atom at its site's listed position, with a row for each direction of the field. An element's sites are numbered in the structure's order.", "The listed frequencies are harmonic, at Γ and transverse, with each degenerate set given once. Stability away from Γ wasn't calculated.", "The remaining notes are on the crystal's structure and ground state.", "The gap in r²SCAN is typically 20 to 30% too narrow, by our tests.", "With spin–orbit coupling a gap in r²SCAN is usually too narrow, so it needn't be nearer the real one than the gap without."], "caution": "The crystal's structure or ground state is in some doubt; see the notes after the results.", "structure": {"cell": {"a": 5.331, "b": 8.298, "c": 13.917, "beta": 112.42}, "sites": [["Pb", "4e", -0.014, 0.1704, 0.2792], ["Zn", "4e", 0.2762, 0.1503, 0.6061], ["P", "4e", 0.3403, 0.6988, 0.0189], ["P", "4e", 0.415, 0.5363, 0.6639], ["O", "4e", 0.1114, 0.6864, 0.912], ["O", "4e", 0.1788, 0.562, 0.6976], ["O", "4e", 0.284, 0.5977, 0.1006], ["O", "4e", 0.3263, 0.1196, 0.7629], ["O", "4e", 0.334, 0.6151, 0.551], ["O", "4e", 0.3775, 0.1665, 0.48], ["O", "4e", 0.4764, 0.1397, 0.1528]], "relaxed_in": "r²SCAN", "starting_structure": "a measured one from the Crystallography Open Database"}, "values": {"static_permittivity": 12.9, "electronic_permittivity": 3.24, "ionic_permittivity": 9.7, "refractive_index": 1.8, "principal_refractive_indices": [1.779, 1.8, 1.823], "birefringence": 0.044, "reflectance_below_the_gap": 0.082, "electronic_polarisability_Å3_per_formula_unit": 14.5, "static_permittivity_tensor": [[11.7, 0, 0.3], [0, 14.2, 0], [0.3, 0, 12.9]], "electronic_permittivity_tensor": [[3.32, 0, -0.03], [0, 3.24, 0], [-0.03, 0, 3.17]], "born_charges_e": [{"site": "Pb", "mean": 3.37, "tensor": [[3.6, -0.04, -0.01], [0.1, 3.52, 0.22], [-0.05, -0.07, 2.98]]}, {"site": "Zn", "mean": 2.38, "tensor": [[2.27, 0.15, -0.32], [0.19, 2.51, 0.1], [-0.16, 0.19, 2.36]]}, {"site": "P1", "mean": 3.73, "tensor": [[3.79, 0.07, 0.08], [0.03, 3.47, -0.14], [0.16, 0.55, 3.93]]}, {"site": "P2", "mean": 3.71, "tensor": [[4.01, -0.26, 0.08], [-0.32, 3.67, -0.42], [-0.13, -0.1, 3.46]]}, {"site": "O1", "mean": -1.86, "tensor": [[-1.82, -0.15, -0.45], [-0.15, -1.16, 0.1], [-0.72, 0.07, -2.62]]}, {"site": "O2", "mean": -1.98, "tensor": [[-2.68, 0.26, 0.57], [0.2, -2.17, 0.12], [0.55, 0.06, -1.08]]}, {"site": "O3", "mean": -1.86, "tensor": [[-1.78, -0.27, 0.72], [-0.26, -1.87, 0.43], [0.67, 0.24, -1.94]]}, {"site": "O4", "mean": -1.94, "tensor": [[-2.16, 0.57, -0.49], [0.37, -1.92, 0.14], [-0.34, 0.24, -1.74]]}, {"site": "O5", "mean": -1.82, "tensor": [[-1.01, -0.16, 0.18], [-0.21, -2.32, 1.02], [0.2, 1.12, -2.14]]}, {"site": "O6", "mean": -1.83, "tensor": [[-2.5, -0.25, -0.04], [-0.26, -1.1, -0.01], [0.13, 0.12, -1.88]]}, {"site": "O7", "mean": -1.9, "tensor": [[-1.73, -0.3, -0.31], [-0.37, -2.64, 0.19], [-0.31, 0.25, -1.33]]}], "infrared_active_frequencies_cm-1": [54, 65, 69, 71, 82, 83, 93, 106, 115, 118, 137, 147, 151, 157, 159, 171, 190, 191, 203, 216, 216, 234, 247, 265, 268, 275, 284, 319, 343, 353, 363, 364, 384, 414, 420, 484, 484, 505, 515, 531, 538, 540, 543, 560, 570, 615, 619, 725, 727, 919, 935, 999, 1002, 1022, 1022, 1062, 1062, 1077, 1082, 1086, 1120, 1142, 1152], "permittivity_that_each_adds": [0.14, 0.4, 1.27, 1.64, 0.03, 0.22, 0.95, 0.18, 0.0, 0.71, 0.01, 0.42, 0.25, 0.3, 0.17, 0.28, 0.0, 0.21, 0.01, 0.46, 0.28, 0.17, 0.19, 0.13, 0.01, 0.01, 0.02, 0.0, 0.0, 0.01, 0.0, 0.0, 0.01, 0.0, 0.02, 0.08, 0.01, 0.14, 0.16, 0.0, 0.0, 0.03, 0.02, 0.09, 0.0, 0.0, 0.01, 0.02, 0.01, 0.08, 0.09, 0.02, 0.02, 0.01, 0.03, 0.11, 0.03, 0.14, 0.0, 0.06, 0.04, 0.0, 0.0], "other_optical_frequencies_cm-1": [39, 51, 51, 63, 66, 84, 101, 101, 102, 109, 119, 122, 126, 136, 137, 141, 145, 147, 170, 178, 183, 189, 221, 223, 234, 253, 259, 276, 302, 304, 325, 340, 344, 358, 360, 385, 431, 434, 483, 484, 525, 526, 532, 537, 537, 558, 570, 573, 605, 619, 748, 750, 924, 936, 995, 997, 1038, 1042, 1049, 1049, 1064, 1066, 1084, 1092, 1117, 1135], "highest_polar_longitudinal_frequency_cm-1": 1184}, "ground_state": {"method": "r²SCAN", "program": "dft", "energy_above_hull_meV_per_atom": 0, "magnetic_order": "none"}, "notes_on_the_results": {"notes": ["Of the 9.70 that the ions add to the mean permittivity, 1.64 comes from the vibration at 71 cm⁻¹ (kinetic energy 61% Pb, 19% O and 12% Zn), 1.27 from that at 69 cm⁻¹ (56% Pb, 21% O and 13% Zn) and 0.95 from that at 93 cm⁻¹ (36% O, 30% Pb, 17% Zn and 17% P). The lowest vibration that adds 0.1 or more is at 54 cm⁻¹ (94% Pb), and adds 0.14. The polar vibrations' mean frequency, weighted by what each adds and taken over inverse squares, is 97 cm⁻¹.", "The lowest optical vibration's kinetic energy is 90% Pb, and the highest one's 57% O and 43% P.", "The structure's symmetry forbids piezoelectricity.", "The remaining notes are on the crystal's structure and ground state.", "The ground state's band edges weren't searched for again with spin–orbit coupling, so its gap with that may be too wide."]}, "run_times": {"this_property": ["r²SCAN DFPT Γ-point phonons, permittivity and Born charges with their ground state (44 atoms, 24 k-points, further k-points of its own for the field's response): 6.2 min on 16 vCPUs (Intel Xeon)."]}}